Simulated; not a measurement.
{"material": "amorphous Ni₆₈Si₂₇Ta₅", "nominal_atomic_percent": {"Ni": 68.0, "Si": 27.0, "Ta": 5.0}, "how_its_cells_were_made": "The learned potential PET-MAD-S 1.6 cooled 6 melts of about 100 atoms (starting temperature 1700 to 2000 K) at 18 to 180 K/ps, with its pressure corrected to DFT's, to 45% of their starting temperature, and then to 300 K in a few ps. VASP, in r²SCAN at one k-point, without spin, then relaxed each glass's atoms and volume at 0 K. So fast a quench leaves more disorder than a real glass has, and the composition may really crystallise or unmix.", "cell": "Number 2 of 6. One cell's values scatter about the glass's.", "atoms_in_the_cell": {"Ni": 69, "Si": 27, "Ta": 6}, "structure": {"method": "A learned potential's quench, relaxed in r²SCAN by VASP.", "cubic_cell_side_angstrom": 10.474, "positions_angstrom": {"Ni": [[6.2, 7.11, 4.62], [2.65, 3.55, 0.61], [3.95, 4.71, 7.88], [3.66, 10.28, 6.65], [4.02, 2.33, 7.14], [5.0, 3.85, 10.27], [4.87, 5.85, 3.17], [9.05, 8.01, 1.72], [5.04, 10.45, 8.85], [7.13, 5.54, 6.62], [0.36, 2.67, 1.62], [1.87, 9.48, 1.79], [2.9, 7.86, 0.09], [7.91, 0.84, 9.32], [3.65, 7.05, 4.89], [6.94, 1.8, 3.39], [9.45, 1.39, 3.21], [10.15, 0.46, 0.84], [4.95, 5.03, 5.67], [8.1, 2.01, 1.16], [8.56, 2.35, 7.48], [4.96, 3.15, 3.96], [1.34, 7.16, 6.07], [3.65, 1.74, 9.78], [4.94, 1.85, 1.61], [10.29, 7.7, 4.23], [4.71, 9.16, 4.75], [9.53, 10.08, 4.77], [10.02, 2.4, 5.47], [2.88, 4.69, 4.07], [3.56, 0.28, 3.18], [6.58, 3.82, 1.91], [2.0, 3.28, 6.02], [0.42, 2.7, 7.77], [9.53, 6.49, 6.89], [5.89, 5.69, 8.88], [0.33, 8.69, 10.29], [7.3, 3.38, 9.47], [8.12, 10.17, 2.31], [6.34, 1.54, 7.51], [7.73, 8.1, 6.26], [9.19, 8.48, 8.46], [1.17, 0.72, 6.15], [9.1, 4.38, 0.91], [1.22, 0.8, 3.51], [6.79, 8.91, 8.57], [5.22, 6.34, 0.85], [4.08, 10.11, 0.83], [2.75, 6.85, 8.15], [7.22, 7.56, 0.07], [7.04, 9.89, 4.58], [2.82, 2.59, 2.9], [5.34, 1.1, 5.18], [8.52, 5.92, 4.68], [6.46, 10.21, 0.54], [0.42, 5.05, 4.97], [0.96, 4.77, 2.44], [6.36, 8.3, 2.27], [7.01, 3.24, 5.59], [7.48, 6.1, 2.34], [8.29, 10.35, 7.01], [2.06, 10.17, 9.88], [9.24, 4.68, 8.71], [0.89, 7.21, 1.64], [1.03, 5.08, 7.66], [2.91, 5.85, 1.63], [9.41, 6.62, 10.2], [1.51, 9.16, 7.59], [1.16, 1.96, 9.94]], "Si": [[5.97, 3.77, 7.57], [3.47, 8.92, 8.59], [2.74, 5.44, 6.18], [7.2, 5.29, 0.19], [2.32, 1.17, 1.25], [5.71, 10.43, 2.78], [1.79, 6.65, 3.65], [9.29, 4.28, 6.44], [8.58, 9.47, 10.47], [9.49, 2.63, 9.87], [10.37, 9.52, 2.76], [0.94, 3.07, 3.92], [7.75, 6.79, 8.35], [8.05, 1.31, 5.3], [4.3, 4.08, 2.01], [5.99, 9.89, 6.65], [6.59, 4.84, 4.1], [8.1, 8.1, 3.82], [2.33, 1.01, 8.04], [5.92, 1.73, 10.05], [0.55, 7.16, 8.55], [3.59, 5.68, 9.92], [5.19, 8.41, 10.31], [2.39, 3.43, 8.7], [9.69, 6.05, 2.63], [3.12, 1.55, 5.03], [10.11, 8.76, 6.39]], "Ta": [[8.81, 3.63, 3.33], [10.23, 0.34, 8.53], [3.88, 8.12, 2.52], [0.88, 5.1, 10.36], [5.13, 7.4, 6.92], [2.05, 9.22, 4.78]]}}, "density": {"method": "The volume that VASP's r²SCAN gave after the learned potential's quench.", "known_error": "Against 31 measured amorphous metals it was 3% high on average, and its root-mean-square error in a change was 9%.", "g_per_cm3": 8.52}, "resistivity": {"method": "Calculated by the Kubo–Greenwood formula, in r²SCAN without spin, by our plane-wave PAW DFT code, at 500 eV on a shifted 3×3×3 mesh. The formula's delta function is broadened to a half-width of 0.1 eV at 1/e of its height. The conductivity is averaged over the axes. The structure is VASP's relaxed one, with no thermal motion, so the temperature enters only by the Fermi function. Spin–orbit coupling, localisation beyond the cell, and a real sample's impurities, voids and surfaces are left out.", "known_error": "It narrowly missed our bar on 93 measured amorphous metals with under 40% of Mn, Fe and Co. It was about 10% low on average, and the root-mean-square error of the logarithm was 26% (32% among films), against 53% for one constant. By a split made afterwards, the 71 that are based on transition metals give 21% against 28%, with 83% of clearly different pairs in the right order, where our bar is 85%. All ten that measure over 300 µΩ cm came out at 0.4 to 0.7 of that. Only one of the 93 held nitrogen, and none was a boride or phosphide of an early transition metal.", "cautions": ["Some of these results are doubtful; see the notes after them."], "at_300_k_microohm_cm": 157.0, "at_other_broadenings_microohm_cm": {"0.05 eV": 168.0, "0.2 eV": 150.0, "0.4 eV": 153.0}, "notes_on_the_results": {"cautions": ["In this cell, the program found no broadening at which the conductivity is level at 300 K.", "Among the checked alloys that were calculated at 100 to 200 µΩ cm, one constant did as well as this method (22%), so a small difference from another such alloy may not be real."]}}, "density_of_states": {"method": "Our sums over the same levels, in r²SCAN without spin, by our plane-wave PAW DFT code, each broadened by exp(−x²/s²) with s = 0.15 eV, and counting both spins.", "known_error": "It wasn't checked against measurements. A measured Sommerfeld coefficient is larger than the bare one, by the electrons' coupling to vibrations and spins.", "at_the_fermi_level_per_ev_and_atom": 0.54}, "run_times": ["r²SCAN ground state and Kubo–Greenwood sums in our DFT code (102 atoms): 183 s on 16 vCPUs (AMD EPYC)."]}